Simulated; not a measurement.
{"formula": "ScGa3", "space_group": "Pm-3m", "property": "surface energy and work function", "of": {"face": "(1 1 1)", "termination": "ScGa3, with ScGa3 at 2.35 Å beneath it as cut"}, "method": {"name": "r²SCAN on a slab", "program": "dft", "known_error": "In our r²SCAN tests, work functions were 0.2 eV too low on average and up to 0.7 (37 faces of 16 crystals), and five elements' mean surface energies within 21% of measurement; compounds' are untested."}, "notes": ["The surface stress is rough: in our test on one face of a metal, it went from 0.8 to 1.9 N/m with the mesh and the thickness.", "The cut breaks 20.9 Ga–Ga (2.88 Å) and 20.9 Sc–Ga (2.88 Å) bonds per nm², for the two new faces together.", "The slab is bare and stoichiometric. A learned potential (PET-OMat) chose its cut and starting positions, from which r²SCAN relaxed it. A reconstruction may have been missed, and no other thickness was tried."], "values": {"surface_energy_J_per_m2": 0.84, "work_function_eV": 4.27, "tensile_surface_stress_averaged_over_directions_N_per_m": 2.5, "outer_atoms_move_out_from_slab_middle_A": {"Sc": -0.07, "Ga": 0.21}}, "structure": {"cell": {"a": 4.073}, "sites": [["Sc", "1a", 0, 0, 0], ["Ga", "3c", 0, 0.5, 0.5]], "relaxed_in": "r²SCAN", "starting_structure": "a measured one from the Crystallography Open Database", "slab": {"atoms": 28, "thickness_A": 16.5, "surface_cell": {"a": 5.76, "b": 5.76, "gamma": 60.0}}}, "ground_state": {"method": "r²SCAN", "program": "dft", "energy_above_hull_meV_per_atom": 0, "magnetic_order": "none"}, "run_times": {"this_property": ["The learned potential PET-OMat, first guess at the structure, which DFT may not use (4 atoms): 8 s on 4 vCPUs (AMD EPYC).", "The learned potential PET-OMat, screening and relaxations of candidate slabs, 3 runs (at most 112 atoms): from 32 s (1 face) to 83 s (8 faces) on 16 vCPUs (AMD EPYC), summing to 2.6 min.", "r²SCAN relaxation in a fixed cell, 4 runs (cell with vacuum): from 14 s (28 atoms, 49 k-points, 5 steps) to 44 s (40 atoms, 35 k-points, 6 steps) on 16 vCPUs (AMD EPYC), summing to 92 s.", "r²SCAN single point, 3 runs (cell with vacuum): from 13 s (28 atoms, 100 k-points) to 43 s (40 atoms, 70 k-points) on 16 vCPUs (AMD EPYC), summing to 87 s.", "r²SCAN single point, 5 runs: from 9 s (4 atoms, 3,136 k-points) to 36 s (8 atoms, 1,610 k-points) on 4 vCPUs (AMD EPYC), summing to 1.9 min.", "Together these used 98 vCPU-minutes.", "These runs were for 4 cuts of its faces together."]}}